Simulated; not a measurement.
{"material": "amorphous Si₅₇Ca₂₂Al₂₁ oxynitride with 21% N", "nominal_atomic_percent": {"Al": 8.35, "Ca": 8.74, "N": 12.65, "O": 47.6, "Si": 22.66}, "how_its_cells_were_made": "The learned potential PET-MAD-S 1.6 cooled 6 melts of about 100 atoms (starting temperature 3900 to 4200 K) at 85 to 93 K/ps, with its pressure corrected to DFT's, to 45% of their starting temperature, and then to 300 K in a few ps. VASP, in r²SCAN+rVV10 without spin, then relaxed each glass's atoms and volume at 0 K. Springs kept the hot anions from pairing. So fast a quench leaves more disorder than a real glass has, and the composition may really crystallise or unmix.", "cell": "Number 1 of 6. One cell's values scatter about the glass's.", "atoms_in_the_cell": {"Al": 9, "Ca": 9, "N": 13, "O": 49, "Si": 23}, "structure": {"method": "A learned potential's quench, last relaxed in r²SCAN+rVV10 by our DFT code.", "cubic_cell_side_angstrom": 11.0, "positions_angstrom": {"Al": [[5.97, 10.57, 4.57], [10.16, 1.51, 7.46], [5.07, 5.79, 1.79], [0.83, 8.61, 10.53], [5.04, 7.8, 3.74], [6.47, 4.95, 3.84], [6.23, 4.38, 9.68], [8.79, 5.79, 9.04], [6.37, 2.86, 1.34]], "Ca": [[6.24, 0.58, 7.75], [3.02, 5.51, 4.84], [9.44, 4.89, 1.15], [0.61, 7.5, 2.47], [2.81, 2.32, 2.89], [9.1, 2.26, 10.17], [7.56, 7.95, 5.92], [8.09, 3.56, 6.7], [2.11, 10.94, 7.63]], "N": [[9.43, 0.12, 2.18], [9.13, 6.92, 7.67], [4.78, 1.91, 1.05], [8.71, 10.88, 10.53], [5.68, 6.18, 9.86], [0.8, 5.79, 6.93], [0.82, 5.55, 0.86], [3.98, 10.39, 0.69], [0.63, 1.45, 3.34], [3.87, 3.09, 4.92], [4.52, 3.34, 9.61], [4.24, 8.44, 10.34], [0.23, 0.63, 0.56]], "O": [[1.79, 7.44, 4.51], [3.62, 5.65, 0.92], [7.13, 3.4, 10.87], [7.37, 1.97, 2.41], [7.62, 0.01, 4.15], [0.99, 9.9, 4.58], [8.45, 1.56, 7.82], [5.43, 3.04, 7.17], [1.99, 8.39, 0.86], [2.55, 3.32, 0.76], [4.07, 8.12, 2.33], [1.66, 4.77, 9.33], [7.76, 5.94, 4.55], [2.95, 2.24, 7.44], [9.93, 7.28, 5.26], [1.4, 3.55, 5.61], [0.25, 1.24, 8.85], [10.12, 4.85, 9.83], [5.14, 8.0, 7.88], [7.58, 4.57, 8.54], [5.77, 1.13, 5.57], [6.35, 6.89, 1.42], [10.36, 3.28, 7.25], [8.22, 6.29, 10.65], [6.34, 8.83, 4.06], [6.54, 3.63, 4.95], [9.83, 6.15, 2.9], [4.82, 0.16, 3.25], [6.14, 4.36, 2.2], [10.46, 8.96, 0.61], [7.13, 8.62, 10.68], [9.97, 4.66, 5.19], [6.69, 10.71, 1.46], [4.5, 7.49, 5.43], [0.52, 7.14, 9.65], [5.07, 6.01, 3.59], [2.94, 9.22, 6.33], [2.57, 1.41, 10.17], [10.77, 0.7, 6.05], [9.95, 2.78, 1.41], [4.05, 10.65, 8.58], [0.56, 8.45, 6.78], [5.63, 9.8, 6.25], [3.03, 6.87, 8.54], [2.31, 4.61, 2.96], [6.04, 10.77, 9.96], [3.36, 4.71, 7.34], [2.2, 0.99, 5.4], [1.34, 10.09, 9.67]], "Si": [[4.51, 7.22, 9.2], [4.48, 10.11, 10.02], [10.56, 7.13, 6.86], [9.9, 10.48, 0.65], [3.56, 8.71, 0.92], [0.53, 5.6, 10.22], [1.57, 8.67, 5.48], [2.15, 5.62, 8.05], [7.27, 10.19, 10.87], [0.71, 0.53, 4.72], [6.82, 7.04, 10.89], [1.1, 0.66, 10.15], [4.5, 8.66, 6.54], [2.61, 2.49, 5.83], [4.04, 3.35, 8.01], [7.88, 0.48, 2.66], [5.0, 0.31, 1.66], [9.4, 6.0, 4.4], [3.64, 2.49, 10.84], [0.14, 4.31, 6.3], [10.61, 1.44, 2.01], [5.36, 2.66, 5.5], [2.26, 4.86, 1.37]]}}, "density": {"method": "The volume that VASP's r²SCAN+rVV10 gave after the learned potential's quench.", "known_error": "It was 4% from the measured density (root mean square) in 45 oxide glasses and dense films.", "g_per_cm3": 2.76}, "thermal_conductivity": {"method": "Calculated by the harmonic theory of Allen and Feldman, in r²SCAN+rVV10 without spin, by our plane-wave PAW DFT code. That relaxed the cell's atoms again at its volume, to 0.003 eV/Å, and found its force constants by perturbation theory, at 500 eV and Γ. They were interpolated to 4×4×4 wavevectors, with the long-ranged forces of the Born charges. A mode's diffusivity sums its couplings to the others by the heat flux, and we gave that sum's delta function a Gaussian's standard deviation of 1.4 meV, which is four spacings of the lower half of the modes. The modes have Bose–Einstein statistics, and the structure is frozen at every temperature. Anharmonicity, the long free paths of sound waves, any electrons' heat and a film's interfaces are left out.", "known_error": "It usually reads low, and it failed its check on films. For about 55 bulk oxide glasses at room temperature, it gave a median 0.8 of the measured value, and 0.65 to 1.1 for eight in ten. About a quarter of those were measured as diffusivities, which we multiplied by our own heat capacities. For 19 oxide and nitride films the median was 0.8 too, but that range was 0.5 to 1.6, and it predicted the changes between one laboratory's films no better than assuming none. In–Zn and In–Ga–Zn oxides read 0.45 to 0.75, and no oxide of Hf or Zr could be checked. Other temperatures are nearly unchecked, and the cold values can be much lower still, as Si₃N₄'s was at 100 K.", "at_300_k_w_per_m_k": 0.986, "along_x_y_and_z_at_300_k_w_per_m_k": [0.986, 0.957, 1.02], "by_temperature_w_per_m_k": {"100 K": 0.463, "150 K": 0.669, "200 K": 0.811, "250 K": 0.912, "300 K": 0.986, "400 K": 1.08, "500 K": 1.14, "600 K": 1.18}}, "dielectric_response": {"method": "Perturbation theory in r²SCAN+rVV10 by our DFT code, on a shifted 2×2×2 mesh, with the ions' part from the harmonic modes at Γ. One soft mode can dominate that part in a cell.", "known_error": "These weren't themselves checked against measurements. In 356 oxide cells both constants were a median 2% above those of a method in VASP, whose static constant erred by about 25% against measured oxides. That one was 1.6 to 1.8 times too high for five of nine films with much La or Zr, and only 0.4 to 0.6 of the four highest measured constants, those of Nb₂O₅, SrTa₂O₆, LaLuO₃ and a bismuth borate.", "electronic_dielectric_constant": 2.83, "static_dielectric_constant": 7.7, "mean_born_charges_e": {"Al": 2.69, "Ca": 2.39, "N": -2.1, "O": -1.83, "Si": 3.1}}, "run_times": ["r²SCAN+rVV10 relaxation, perturbation theory with a field and Allen–Feldman sums in our DFT code (103 atoms): 454 s on 16 vCPUs (AMD EPYC)."]}